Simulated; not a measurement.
{"formula": "YGa2", "space_group": "P6/mmm", "property": "relaxed structure and ground state", "method": {"name": "PBEsol", "program": "dft", "in_general": "The crystal is relaxed with density functional theory in a plane-wave PAW code, using PBEsol, a GGA functional, with spin. DFT starts from a learned potential's guess (PET-MAD or PET-OMat) where that lies near the starting structure, and from the starting structure too where the guess goes far. A few collinear magnetic orders are tried wherever a moment survives, and the relaxation keeps the starting symmetry unless such an order lowers it. All this is at 0 K, for perfectly ordered crystals, without zero-point energy, spin–orbit coupling, a Hubbard U or long-range dispersion forces."}, "structure": {"cell": {"a": 4.166, "c": 4.028}, "sites": [["Y", "1a", 0, 0, 0], ["Ga", "2d", "1/3", "2/3", 0.5]], "relaxed_in": "PBEsol", "starting_structure": "a measured one from the Crystallography Open Database", "before_relaxation": {"space_group": "P6/mmm", "cell": {"a": 4.217, "c": 4.111}, "sites": [["Y", "1a", 0, 0, 0], ["Ga", "2d", "1/3", "2/3", 0.5]]}}, "values": {"volume_Å3_per_atom": 20.18, "density_g_per_cm3": 6.26, "formation_energy_eV_per_atom": -0.721, "band_gap_eV": 0.0, "magnetic_order": "none"}, "measured": ["Measured at an unlisted temperature: a = 4.217 Å and c = 4.111 Å (Yatsenko et al., Journal of the Less-Common Metals 64, 185, 1979; COD 1523117). The relaxed volume is 4.4% smaller."], "notes_on_the_results": {"notes": ["Relaxed YGa₂: space group P6/mmm, 3 atoms in the primitive cell, 20.18 Å³ per atom, 6.26 g/cm³", "Neighbours: Y has 12 Ga at 3.14 Å. Ga has 3 Ga at 2.41 Å and 6 Y at 3.14 Å.", "Formation energy: −0.721 eV per atom, from hcp Y (space group P6_3/mmc) and α-Ga (space group Cmce).", "Magnetism: no moments. No lower state came from starting with parallel spins.", "Band gap (PBEsol): none, so it is a metal. The density of states at the Fermi level, averaged over about 0.1 eV, is 0.40 per eV per atom."]}, "run_times": {"this_calculation": ["PBEsol single point, 4 runs (3 atoms): from 3 s (9×9×9 k-mesh, spin-polarised, light settings) to 5 s (6×6×6 k-mesh, spin-polarised) on 4 vCPUs, summing to 15 s.", "PBEsol relaxation, 2 runs (3 atoms, 5 steps): 6 s (9×9×9 k-mesh) and 8 s (4,352 k-points) on 4 vCPUs (Intel Xeon).", "PBEsol single point with band energies (3 atoms, 10×10×10 k-mesh, bands at 278 k-points): 6 s on 4 vCPUs (Intel Xeon).", "Together these used 2.3 vCPU-minutes."]}}